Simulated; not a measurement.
{"material": "amorphous Ge₃₄Sb₁₃Se₃₀Te₂₃", "nominal_atomic_percent": {"Ge": 34.0, "Sb": 13.0, "Se": 30.0, "Te": 23.0}, "how_its_cells_were_made": "A learned potential (a NEP) cooled 6 melts of about 100 atoms (starting temperature 1200 K) at 0.7 K/ps, under 0.3 GPa, and another, PET-MAD, annealed them. VASP, in r²SCAN+rVV10 without spin, then relaxed each glass's atoms and volume at 0 K. The melts were cooled under a load, which was chosen to bring six trial glasses near their measured densities. So fast a quench leaves more disorder than a real glass has, and the composition may really crystallise or unmix.", "cell": "Number 5 of 6. One cell's values scatter about the glass's.", "atoms_in_the_cell": {"Ge": 34, "Sb": 12, "Se": 30, "Te": 23}, "structure": {"method": "A learned potential's quench, last relaxed in r²SCAN+rVV10 by our DFT code.", "cubic_cell_side_angstrom": 14.393, "positions_angstrom": {"Ge": [[10.1, 13.13, 1.8], [7.69, 13.37, 1.26], [4.94, 8.5, 9.91], [10.26, 7.83, 11.56], [4.86, 4.62, 8.8], [12.65, 11.55, 5.07], [11.92, 12.04, 0.5], [5.58, 12.6, 7.84], [8.76, 3.2, 11.9], [14.3, 3.67, 13.83], [8.57, 11.96, 5.44], [1.03, 3.94, 11.64], [5.16, 11.93, 11.32], [11.09, 5.69, 1.13], [12.97, 1.57, 10.63], [1.28, 7.86, 9.7], [5.12, 5.0, 1.85], [7.51, 12.24, 10.72], [0.13, 8.44, 6.34], [9.77, 10.14, 8.76], [12.68, 0.85, 13.07], [13.9, 11.03, 1.84], [12.83, 12.5, 8.34], [12.8, 8.53, 13.85], [8.16, 9.54, 6.73], [8.78, 14.33, 4.62], [1.56, 0.1, 7.92], [8.02, 4.71, 4.18], [2.06, 6.18, 11.35], [2.71, 2.21, 8.97], [12.11, 5.66, 5.39], [6.9, 0.01, 13.51], [0.56, 9.44, 13.08], [10.51, 4.49, 9.55]], "Sb": [[11.66, 4.1, 13.35], [3.81, 11.08, 1.08], [1.27, 5.0, 1.38], [7.47, 7.81, 8.98], [8.66, 6.87, 0.78], [0.22, 4.5, 5.57], [2.03, 1.59, 4.78], [3.95, 6.58, 5.62], [6.03, 12.04, 4.35], [11.04, 2.06, 6.6], [2.04, 12.95, 4.31], [5.7, 8.29, 3.91]], "Se": [[5.11, 14.01, 6.05], [4.71, 13.38, 13.13], [13.96, 13.06, 3.33], [6.77, 0.18, 3.16], [14.25, 14.03, 9.77], [14.39, 1.15, 6.35], [4.57, 9.75, 12.01], [5.74, 10.42, 6.87], [14.05, 6.92, 8.25], [2.66, 2.27, 11.4], [12.35, 12.96, 12.7], [10.43, 4.65, 6.93], [2.55, 4.57, 8.21], [4.92, 7.36, 1.61], [8.12, 7.19, 4.07], [0.33, 1.33, 14.18], [10.94, 1.7, 0.01], [13.87, 3.62, 9.82], [8.09, 4.11, 9.66], [3.85, 12.65, 9.46], [3.08, 8.62, 8.36], [7.69, 13.33, 8.65], [8.52, 1.71, 6.21], [11.46, 13.22, 6.54], [8.74, 13.49, 12.28], [10.57, 0.62, 3.18], [0.47, 9.86, 10.75], [11.37, 11.53, 9.94], [10.46, 7.72, 9.1], [8.38, 10.04, 10.81]], "Te": [[12.7, 6.69, 12.0], [12.98, 7.36, 1.76], [4.59, 4.19, 4.26], [6.91, 10.91, 1.3], [1.14, 11.75, 14.14], [4.71, 6.03, 11.15], [3.28, 13.78, 1.97], [1.23, 6.78, 4.23], [0.34, 11.15, 7.3], [2.68, 10.02, 3.45], [10.63, 1.57, 9.44], [11.94, 8.25, 5.5], [2.16, 7.41, 13.68], [0.05, 2.87, 3.16], [7.68, 4.26, 1.43], [3.56, 3.7, 0.22], [10.63, 9.98, 13.77], [10.14, 11.07, 3.47], [10.78, 4.34, 3.41], [6.45, 5.9, 7.13], [8.38, 5.96, 12.45], [5.34, 2.11, 8.66], [6.33, 2.39, 12.71]]}}, "density": {"method": "The volume that VASP's r²SCAN+rVV10 gave after the learned potential's quench.", "known_error": "It was about 4% under the measured density in 32 chalcogenide glasses and films.", "g_per_cm3": 5.14}, "thermal_conductivity": {"method": "Calculated by the harmonic theory of Allen and Feldman, in r²SCAN+rVV10 without spin, by our plane-wave PAW DFT code. That relaxed the cell's atoms again at its volume, to 0.003 eV/Å, and found its force constants by perturbation theory, at 300 eV and Γ. They were interpolated to 4×4×4 wavevectors, with the long-ranged forces of the Born charges. A mode's diffusivity sums its couplings to the others by the heat flux, and we gave that sum's delta function a Gaussian's standard deviation of 0.36 meV, which is four spacings of the lower half of the modes. The modes have Bose–Einstein statistics, and the structure is frozen at every temperature. Anharmonicity, the long free paths of sound waves, any electrons' heat and a film's interfaces are left out.", "known_error": "It usually reads low, and it failed its check on changes. For about 35 chalcogenide glasses and films at room temperature, it gave a median of about 0.75 of the measured value, and 0.6 to 1.15 for eight in ten. Most bulk selenides read about 0.7, as did Ge₂Sb₂Te₅, the best-measured film, while one laboratory's films and two Te-rich glasses mostly read high. It followed the changes among bulk Ge–Ga–Se glasses, but among like tellurides it did worse than assuming none. Other temperatures are unchecked, and many such glasses soften or crystallise below 600 K.", "at_300_k_w_per_m_k": 0.158, "along_x_y_and_z_at_300_k_w_per_m_k": [0.161, 0.138, 0.175], "by_temperature_w_per_m_k": {"100 K": 0.146, "150 K": 0.153, "200 K": 0.156, "250 K": 0.157, "300 K": 0.158, "400 K": 0.159, "500 K": 0.159, "600 K": 0.159}}, "dielectric_response": {"method": "Perturbation theory in r²SCAN+rVV10 by our DFT code, on one shifted k-point, with the ions' part from the harmonic modes at Γ. One soft mode can dominate that part in a cell.", "known_error": "These weren't checked against measurements, and defect levels in a quenched cell's gap can inflate them. In 99 chalcogenide cells the electronic constant was a median 6% above that of a method in VASP, and the static one 9%. In this cell, the program warned that the k-points may be too few for this response.", "electronic_dielectric_constant": 15.0, "static_dielectric_constant": 27.6, "mean_born_charges_e": {"Ge": 1.99, "Sb": 2.38, "Se": -2.05, "Te": -1.51}}, "run_times": ["r²SCAN+rVV10 relaxation, perturbation theory with a field and Allen–Feldman sums in our DFT code (99 atoms): 1,208 s on 16 vCPUs (AMD EPYC)."]}